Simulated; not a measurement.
{"formula": "KAg2SbS4", "space_group": "I-42m", "property": "effective masses", "method": {"name": "r²SCAN+rVV10 without spin–orbit coupling or phonons, as the bare bands' conductivity masses, averaged over each edge's carriers at 300 K", "program": "The DFT code and BoltzTraP2 26.3.1"}, "notes": ["A carrier's mass is the harmonic mean over directions.", "The distance to the next band is the least at one k-point, among the states within 0.1 eV of the edge.", "Coordinates of k are in the reciprocal axes of the conventional cell.", "The remaining notes are on the crystal's structure and ground state.", "r²SCAN+rVV10 puts Cu's and Ag's filled d levels too high, so such a compound's gap is typically 0.6 to 1.1 eV too narrow, and can close."], "caution": "Some of these results are doubtful; see the notes after them.", "values": {"electron_mass_mₑ": 0.28, "electron_masses_by_direction_mₑ": {"in the ab plane": 0.26, "along c": 0.32}, "electron_density_of_states_mass_mₑ": 0.26, "effective_density_of_conduction_states_at_300_K_per_cm3": 3.4e+18, "conduction_bottom_at": "Γ", "distance_to_the_next_conduction_band_eV": 2.02, "hole_mass_mₑ": 0.59, "hole_masses_by_direction_mₑ": {"in the ab plane": 0.49, "along c": 0.99}, "hole_density_of_states_mass_mₑ": 0.59, "effective_density_of_valence_states_at_300_K_per_cm3": 1.1e+19, "valence_top_at": "zone-boundary point k = (0, 0, 1)", "distance_to_the_next_valence_band_eV": 1.17}, "structure": {"cell": {"a": 6.865, "c": 8.349}, "sites": [["K", "2a", 0, 0, 0], ["Ag", "4d", 0, 0.5, 0.25], ["Sb", "2b", 0, 0, 0.5], ["S", "8i", 0.1996, 0.1996, 0.3409]], "relaxed_in": "r²SCAN+rVV10", "starting_structure": "a measured one from the Crystallography Open Database"}, "ground_state": {"method": "r²SCAN+rVV10", "program": "dft", "energy_above_hull_meV_per_atom": 8, "magnetic_order": "none"}, "notes_on_the_results": {"notes": ["The gap of these bands, 0.59 eV, is well under HSE06's with spin–orbit coupling, 1.27, so a light band's mass is probably too light."], "on_the_method": {"known_error": "These bands' gap is far from HSE06's, which our tests don't cover, and a light band's mass can then be off by a factor of two or more."}}, "run_times": {"this_property": ["r²SCAN+rVV10 single point with band energies, 3 runs (8 atoms, 5×5×5 k-mesh): from 12 s (bands at 29 k-points) to 21 s (bands at 80 k-points) on 4 vCPUs (AMD EPYC), summing to 49 s.", "r²SCAN+rVV10 single point with band energies, 3 runs (8 atoms, 5×5×5 k-mesh): from 11 s (bands at 146 k-points) to 14 s (bands at 320 k-points) on 16 vCPUs (AMD EPYC), summing to 38 s.", "BoltzTraP2, band interpolation and Boltzmann transport (8 atoms, 2 bands, 255 irreducible k-points): 11 s on 4 vCPUs (AMD EPYC).", "Together these used 14 vCPU-minutes."]}}